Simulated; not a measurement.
{"formula": "BaAg2SiTe2Se2", "space_group": "Fmm2", "property": "spin–orbit splittings at the band edges", "method": {"name": "r²SCAN with spin–orbit coupling", "program": "dft", "known_error": "In our tests on 11 semiconductors with no atom heavier than tellurium, r²SCAN's split-off energies were typically 5% under the measured ones (in Carrier and Wei, arXiv:cond-mat/0403409), while its gaps are usually too narrow, and its spin splittings have had only one test against measurement (Sakano et al., arXiv:1205.3005)."}, "notes": ["The bands, and so the gap, were made self-consistent with spin–orbit coupling, with no atom moved.", "Coordinates of k are in the reciprocal axes of the conventional cell.", "The remaining notes are on the crystal's structure and ground state.", "r²SCAN+rVV10 puts Cu's and Ag's filled d levels too high, so such a compound's gap is typically 0.6 to 1.1 eV too narrow, and can close."], "structure": {"cell": {"a": 10.083, "b": 10.691, "c": 8.472}, "sites": [["Ag", "8b", 0.25, 0.25, 0], ["Ba", "4a", 0, 0, 0.2332], ["Si", "4a", 0, 0, 0.7167], ["Te", "8c", 0, 0.194, 0.8845], ["Se", "8d", 0.1884, 0, 0.5708]], "relaxed_in": "r²SCAN+rVV10", "starting_structure": "a calculated one from the Open Quantum Materials Database"}, "values": {"r²SCAN_gap_without_the_coupling_eV": 0.78, "r²SCAN_gap_with_the_coupling_eV": 0.77, "valence_top_at": "near k = (0.02, 0, 1)", "conduction_bottom_at": "Γ", "valence_spin_splitting_meV": 3, "valence_spin_splitting_coefficient_α_eV_Å": 0.13, "conduction_spin_splitting_meV": 0, "conduction_spin_splitting_coefficient_α_eV_Å": 0.08}, "ground_state": {"method": "r²SCAN+rVV10", "program": "dft", "energy_above_hull_meV_per_atom": 45, "magnetic_order": "none"}, "notes_on_the_results": {"notes": ["Without the coupling, neither edge is a threefold level that lies clear of the other bands, so no split-off energy is given.", "Spins at the valence edge: the band's two branches lie 3.5 meV apart. The edge lies 0.013 Å⁻¹ from the zone-boundary point k = (0, 0, 1), where time reversal makes them meet, and under 1 meV higher than the band there. Near that point they part by 2αk, with a linear coefficient α of 0.13 eV Å along [1 0 0], 0.11 along [0 1 0], and next to nothing at right angles to both. The spins turn the opposite way to k as k goes round the point, in Dresselhaus's pattern. Their component along any one axis makes up at most 62% of their squared length, with each direction of k weighted by its splitting squared. Rashba's pattern makes up 2% of the spins' squared length, with the same weights.", "Spins at the conduction edge: the band's two branches lie within 1 meV of each other. Near Γ they part by 2αk, with a linear coefficient α of 0.08 eV Å along [0 1 0], 0.05 along [1 0 0], and next to nothing at right angles to both. The spins turn the opposite way to k as k goes round the point, in Dresselhaus's pattern. Their component along any one axis makes up at most 66% of their squared length, with each direction of k weighted by its splitting squared. Rashba's pattern makes up 3% of the spins' squared length, with the same weights."]}, "run_times": {"this_property": ["r²SCAN single point, 2 runs (8 atoms): 6 s (45 k-points) and 12 s (192 k-points) on 4 vCPUs (AMD EPYC).", "r²SCAN single point with band energies, 2 runs (8 atoms, 105 k-points): 8 s (bands at 8 k-points) and 20 s (bands at 95 k-points) on 4 vCPUs (AMD EPYC).", "r²SCAN+SOC single point with band energies (8 atoms, 4×4×4 k-mesh, with a search for the band edges over many further k-points): 29 s on 16 vCPUs (AMD EPYC).", "Together these used 11 vCPU-minutes."]}}